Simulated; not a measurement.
{"formula": "SnSb4Se7", "space_group": "P-3m1", "property": "spin–orbit splittings at the band edges", "method": {"name": "r²SCAN with spin–orbit coupling", "program": "dft", "known_error": "In our tests on 11 semiconductors with no atom heavier than tellurium, r²SCAN's split-off energies were typically 5% under the measured ones (in Carrier and Wei, arXiv:cond-mat/0403409), while its gaps are usually too narrow, and its spin splittings have had only one test against measurement (Sakano et al., arXiv:1205.3005)."}, "notes": ["The bands, and so the gap, were made self-consistent with spin–orbit coupling, with no atom moved.", "The crystal has an inversion, which with time reversal keeps every level twofold, so no band's spins are split.", "The remaining notes are on the crystal's structure and ground state.", "The ground state's two gaps alone don't show whether spin–orbit coupling has inverted the bands."], "caution": "Some of these results are doubtful; see the notes after them.", "values": {"r²SCAN_gap_without_the_coupling_eV": 0.2, "r²SCAN_gap_with_the_coupling_eV": 0.1, "valence_top_at": "A", "conduction_bottom_at": "A", "valence_spin_splitting_meV": 0, "valence_spin_splitting_coefficient_α_eV_Å": 0, "conduction_spin_splitting_meV": 0, "conduction_spin_splitting_coefficient_α_eV_Å": 0}, "structure": {"cell": {"a": 4.059, "c": 22.803}, "sites": [["Sn", "1a", 0, 0, 0], ["Sb", "2d", "1/3", "2/3", 0.1619], ["Sb", "2d", "1/3", "2/3", 0.4182], ["Se", "1b", 0, 0, 0.5], ["Se", "2c", 0, 0, 0.2283], ["Se", "2d", "1/3", "2/3", 0.649], ["Se", "2d", "1/3", "2/3", 0.9211]], "relaxed_in": "r²SCAN+rVV10", "starting_structure": "a calculated one from the Alexandria database"}, "ground_state": {"method": "r²SCAN+rVV10", "program": "dft", "energy_above_hull_meV_per_atom": 22, "magnetic_order": "none"}, "notes_on_the_results": {"notes": ["In so narrow a gap the coupling may have inverted the bands, which this calculation doesn't check.", "Without the coupling, neither edge is a threefold level that lies clear of the other bands, so no split-off energy is given.", "The remaining notes are on the crystal's structure and ground state.", "Another structure of this formula, one built by analogy with a form of SnSb₄S₇, in space group P2_1/m, lies 14 meV per atom below the crystal.", "In r²SCAN+rVV10, a gap as narrow as this crystal's is often half the real one, or less."]}, "run_times": {"this_property": ["r²SCAN single point, 2 runs (12 atoms): 8 s (36 k-points) and 15 s (144 k-points) on 4 vCPUs (AMD EPYC).", "r²SCAN single point with band energies (12 atoms, 144 k-points, bands at 72 k-points): 11 s on 16 vCPUs (AMD EPYC).", "r²SCAN single point with band energies, 2 runs (12 atoms, 144 k-points): 12 s (bands at 3 k-points) and 21 s (bands at 20 k-points) on 4 vCPUs (AMD EPYC).", "r²SCAN+SOC single point with band energies (12 atoms, 98 k-points, with a search for the band edges over many further k-points): 27 s on 16 vCPUs (AMD EPYC).", "Together these used 14 vCPU-minutes."]}}